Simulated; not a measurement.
{"material": "GaAs/Si₀.₀₆₂₅Ge₀.₉₃₇₅ on GaAs(110)", "family": "junctions between semiconductors of different families", "design": {"substrate": "GaAs", "face": "110", "first": "GaAs", "second": "Si0.0625Ge0.9375"}, "junction": "GaAs/Si₀.₀₆₂₅Ge₀.₉₃₇₅ on GaAs(110)", "substrate": "GaAs", "face": "110", "method": "VASP. Each layer is strained to the substrate's lattice and relaxed in r²SCAN+rVV10. Its band edges are HSE06's, plus the shift that spin–orbit coupling gives the valence edge in r²SCAN. A superlattice of the two, relaxed in r²SCAN, lines them up. An alloy's conduction edge is the centre of its lowest unfolded valley. Its valence edge comes from the centre of its cell's three top levels, split again by the standard three-band formula, with its parents' calculated splitting under this strain and the cell's own strength of spin–orbit coupling.", "check_against_measurements": {"summary": "Against 14 measured junctions between families, the barrier for holes missed by 0.38 eV on average and by up to 0.75. Ten have germanium or its tin alloy as one side, six of them from one laboratory, and all ten steps came out too large in size. Only two join a III–V to a II–VI, and both came out about 0.2 eV too small. The other two, with silicon and copper chloride, came out 0.6 eV too small, and silicon-rich layers were left out of these rules after that was seen. Ten were measured on (001), where the offset depends on the interface's make-up, and all were calculated on (110). Barriers for electrons missed by 0.34 on average, their changes were no better than predicting none, and the gaps weren't scored.", "properties": {"barrier for holes": {"bar": "missed, with values 0.38 eV off on average against a bar of 0.34, though its error in a change is 0.17 where predicting no change has 0.49", "least_change_taken_as_resolved": "0.65 eV"}}, "failed": {"barrier for electrons": "an error in a change of 0.34 eV, against a bar of 0.17 and 0.33 for predicting no change"}}, "limits": "The atoms are at rest and the interfaces abrupt. Each layer is taken as coherent and uniform, whether or not it could be grown so. This method's gaps are mostly too small, by up to about 0.3 eV in cubic III–V compounds, 0.5 in cubic II–VI ones and 0.9 in ZnO, so it can close a narrow gap that is really open. Real interfaces between families mix and dope each other, which is left out. Against the centre of the top levels in cells of 256 atoms, in r²SCAN without spin–orbit coupling, an alloy's valence edge was mostly within 0.04 eV, but up to 0.12 too low in alloys of very unlike anions, whose highest, partly localised level lay up to 0.18 above it. The small cell also mixes the valleys, so the conduction edge can lie 0.3 eV above the cell's lowest level, and is then uncertain by about 0.1.", "definition": "A barrier is the step in energy that a carrier meets in passing from the first layer into the second, as the mean of the superlattice's two interfaces. For electrons it is the second layer's conduction edge less the first's, and for holes the first layer's valence edge less the second's.", "barriers_eV": {"HSE06": {"electrons": -0.031, "holes": -0.563}, "HSE06 with spin–orbit coupling": {"electrons": -0.031, "holes": -0.537}}, "alignment_as_calculated": "of type I, with both carriers in the second layer, though its smaller barrier is near enough to zero for the method's error to change the type", "first_layer": {"material": "GaAs", "cell": "four atoms", "unstrained_a_by_Vegards_law_A": 5.651, "mean_strain_in_plane_percent": 0.0, "strain_along_growth_axis_percent": -0.0, "mean_tensile_stress_in_plane_GPa": -0.0, "mean_bond_lengths_A": {"Ga–As": 2.447}, "band_gap_eV": {"HSE06": 1.412, "HSE06 with spin–orbit coupling": 1.304}, "HSE06_valleys_above_conduction_edge_eV": {"Γ": [-0.0], "L": [0.35, 0.35, 0.35, 0.35], "Δ": [0.62, 0.62, 0.62], "X": [0.65, 0.65, 0.65]}, "r2SCAN_splitting_of_top_two_valence_bands_eV": 0.0, "structure_before_relaxing": {"cell_A": [[3.996, 0.0, 0.0], [0.0, 5.651, 0.0], [0.0, 0.0, 3.996]], "symbols": ["Ga", "As", "Ga", "As"], "positions_A": [[0.0, 0.0, 0.999], [0.0, 1.413, 2.997], [1.998, 2.826, 2.997], [1.998, 4.238, 0.999]]}, "structure_after_relaxing": {"cell_A": [[3.996, 0.0, 0.0], [0.0, 5.651, 0.0], [0.0, 0.0, 3.996]], "symbols": ["Ga", "As", "Ga", "As"], "positions_A": [[0.0, 0.0, 0.999], [0.0, 1.413, 2.997], [1.998, 2.826, 2.997], [1.998, 4.238, 0.999]]}}, "second_layer": {"material": "Si0.0625Ge0.9375", "cell": "one special quasirandom structure of 32 atoms", "unstrained_a_by_Vegards_law_A": 5.637, "mean_strain_in_plane_percent": 0.25, "strain_along_growth_axis_percent": -0.15, "mean_tensile_stress_in_plane_GPa": 0.5, "mean_bond_lengths_A": {"Ge–Ge": 2.449, "Si–Ge": 2.41}, "band_gap_eV": {"HSE06": 0.819, "HSE06 with spin–orbit coupling": 0.736}, "HSE06_valleys_above_conduction_edge_eV": {"L": [0.0, 0.0, 0.05, 0.04], "Δ": [0.2, 0.2, 0.21], "Γ": [0.21], "X": [0.38, 0.36, 0.35]}, "splitting_of_top_two_valence_bands_from_its_parents_under_this_strain_eV": 0.02, "small_cells_own_highest_level_above_the_valence_edge_eV": 0.003, "structure_before_relaxing": {"cell_A": [[7.992, 0.0, 0.0], [0.0, 11.302, 0.0], [0.0, 0.0, 7.96]], "symbols": ["Ge", "Si", "Ge", "Ge", "Ge", "Ge", "Ge", "Ge", "Ge", "Ge", "Ge", "Ge", "Ge", "Ge", "Ge", "Si", "Ge", "Ge", "Ge", "Ge", "Ge", "Ge", "Ge", "Ge", "Ge", "Ge", "Ge", "Ge", "Ge", "Ge", "Ge", "Ge"], "positions_A": [[0.0, 0.0, 0.995], [0.0, 1.413, 2.985], [1.998, 2.826, 2.985], [1.998, 4.238, 0.995], [0.0, 0.0, 4.975], [0.0, 1.413, 6.965], [1.998, 2.826, 6.965], [1.998, 4.238, 4.975], [0.0, 5.651, 0.995], [0.0, 7.064, 2.985], [1.998, 8.476, 2.985], [1.998, 9.889, 0.995], [0.0, 5.651, 4.975], [0.0, 7.064, 6.965], [1.998, 8.476, 6.965], [1.998, 9.889, 4.975], [3.996, 0.0, 0.995], [3.996, 1.413, 2.985], [5.994, 2.826, 2.985], [5.994, 4.238, 0.995], [3.996, 0.0, 4.975], [3.996, 1.413, 6.965], [5.994, 2.826, 6.965], [5.994, 4.238, 4.975], [3.996, 5.651, 0.995], [3.996, 7.064, 2.985], [5.994, 8.476, 2.985], [5.994, 9.889, 0.995], [3.996, 5.651, 4.975], [3.996, 7.064, 6.965], [5.994, 8.476, 6.965], [5.994, 9.889, 4.975]]}, "structure_after_relaxing": {"cell_A": [[7.992, 0.0, 0.0], [0.0, 11.302, 0.0], [0.0, 0.0, 7.96]], "symbols": ["Ge", "Si", "Ge", "Ge", "Ge", "Ge", "Ge", "Ge", "Ge", "Ge", "Ge", "Ge", "Ge", "Ge", "Ge", "Si", "Ge", "Ge", "Ge", "Ge", "Ge", "Ge", "Ge", "Ge", "Ge", "Ge", "Ge", "Ge", "Ge", "Ge", "Ge", "Ge"], "positions_A": [[0.001, 0.023, 1.023], [0.004, 1.408, 2.99], [1.97, 2.801, 2.985], [1.993, 4.233, 0.999], [0.028, -0.001, 4.948], [0.005, 1.408, 6.961], [1.997, 2.824, 6.965], [1.993, 4.233, 4.971], [0.005, 5.656, 0.995], [0.005, 7.072, 2.989], [1.998, 8.499, 3.012], [1.993, 9.898, 0.999], [-0.0, 5.65, 4.975], [0.005, 7.072, 6.961], [1.994, 8.505, 6.937], [1.994, 9.897, 4.97], [3.995, -0.002, 0.996], [3.991, 1.408, 2.989], [6.021, 2.794, 2.989], [5.998, 4.233, 0.999], [3.968, -0.025, 4.974], [3.991, 1.407, 6.96], [5.994, 2.817, 6.961], [5.998, 4.233, 4.971], [3.991, 5.649, 0.999], [3.991, 7.071, 2.989], [5.994, 8.475, 2.986], [5.999, 9.897, 0.999], [3.996, 5.643, 4.971], [3.991, 7.072, 6.961], [5.998, 8.481, 6.964], [5.998, 9.897, 4.971]]}}, "superlattice_before_relaxing": {"cell_A": [[7.992, 0.0, 0.0], [0.0, 11.302, 0.0], [0.0, 0.0, 31.903]], "symbols": ["Ga", "As", "Ga", "As", "Ga", "As", "Ga", "As", "Ga", "As", "Ga", "As", "Ga", "As", "Ga", "As", "Ga", "As", "Ga", "As", "Ga", "As", "Ga", "As", "Ga", "As", "Ga", "As", "Ga", "As", "Ga", "As", "Ga", "As", "Ga", "As", "Ga", "As", "Ga", "As", "Ga", "As", "Ga", "As", "Ga", "As", "Ga", "As", "Ga", "As", "Ga", "As", "Ga", "As", "Ga", "As", "Ga", "As", "Ga", "As", "Ga", "As", "Ga", "As", "Ge", "Si", "Ge", "Ge", "Ge", "Ge", "Ge", "Ge", "Ge", "Ge", "Ge", "Ge", "Ge", "Ge", "Ge", "Si", "Ge", "Ge", "Ge", "Ge", "Ge", "Ge", "Ge", "Ge", "Ge", "Ge", "Ge", "Ge", "Ge", "Ge", "Ge", "Ge", "Ge", "Si", "Ge", "Ge", "Ge", "Ge", "Ge", "Ge", "Ge", "Ge", "Ge", "Ge", "Ge", "Ge", "Ge", "Si", "Ge", "Ge", "Ge", "Ge", "Ge", "Ge", "Ge", "Ge", "Ge", "Ge", "Ge", "Ge", "Ge", "Ge", "Ge", "Ge"], "positions_A": [[0.0, 0.0, 0.999], [0.0, 1.413, 2.997], [1.998, 2.826, 2.997], [1.998, 4.238, 0.999], [0.0, 0.0, 4.995], [0.0, 1.413, 6.993], [1.998, 2.826, 6.993], [1.998, 4.238, 4.995], [0.0, 0.0, 8.991], [0.0, 1.413, 10.989], [1.998, 2.826, 10.989], [1.998, 4.238, 8.991], [0.0, 0.0, 12.987], [0.0, 1.413, 14.984], [1.998, 2.826, 14.984], [1.998, 4.238, 12.987], [0.0, 5.651, 0.999], [0.0, 7.064, 2.997], [1.998, 8.476, 2.997], [1.998, 9.889, 0.999], [0.0, 5.651, 4.995], [0.0, 7.064, 6.993], [1.998, 8.476, 6.993], [1.998, 9.889, 4.995], [0.0, 5.651, 8.991], [0.0, 7.064, 10.989], [1.998, 8.476, 10.989], [1.998, 9.889, 8.991], [0.0, 5.651, 12.987], [0.0, 7.064, 14.984], [1.998, 8.476, 14.984], [1.998, 9.889, 12.987], [3.996, 0.0, 0.999], [3.996, 1.413, 2.997], [5.994, 2.826, 2.997], [5.994, 4.238, 0.999], [3.996, 0.0, 4.995], [3.996, 1.413, 6.993], [5.994, 2.826, 6.993], [5.994, 4.238, 4.995], [3.996, 0.0, 8.991], [3.996, 1.413, 10.989], [5.994, 2.826, 10.989], [5.994, 4.238, 8.991], [3.996, 0.0, 12.987], [3.996, 1.413, 14.984], [5.994, 2.826, 14.984], [5.994, 4.238, 12.987], [3.996, 5.651, 0.999], [3.996, 7.064, 2.997], [5.994, 8.476, 2.997], [5.994, 9.889, 0.999], [3.996, 5.651, 4.995], [3.996, 7.064, 6.993], [5.994, 8.476, 6.993], [5.994, 9.889, 4.995], [3.996, 5.651, 8.991], [3.996, 7.064, 10.989], [5.994, 8.476, 10.989], [5.994, 9.889, 8.991], [3.996, 5.651, 12.987], [3.996, 7.064, 14.984], [5.994, 8.476, 14.984], [5.994, 9.889, 12.987], [0.001, 0.023, 17.006], [0.004, 1.408, 18.973], [1.97, 2.801, 18.968], [1.993, 4.233, 16.983], [0.028, 11.301, 20.931], [0.005, 1.408, 22.944], [1.997, 2.824, 22.949], [1.993, 4.233, 20.954], [0.005, 5.656, 16.978], [0.005, 7.072, 18.973], [1.998, 8.499, 18.995], [1.993, 9.898, 16.982], [7.992, 5.65, 20.958], [0.005, 7.072, 22.944], [1.994, 8.505, 22.921], [1.994, 9.897, 20.954], [3.995, 11.3, 16.979], [3.991, 1.408, 18.973], [6.021, 2.794, 18.973], [5.998, 4.233, 16.983], [3.968, 11.277, 20.957], [3.991, 1.407, 22.944], [5.994, 2.817, 22.944], [5.998, 4.233, 20.954], [3.991, 5.649, 16.983], [3.991, 7.071, 18.972], [5.994, 8.475, 18.969], [5.999, 9.897, 16.983], [3.996, 5.643, 20.954], [3.991, 7.072, 22.944], [5.998, 8.481, 22.948], [5.998, 9.897, 20.954], [0.001, 0.023, 24.966], [0.004, 1.408, 26.933], [1.97, 2.801, 26.928], [1.993, 4.233, 24.943], [0.028, 11.301, 28.891], [0.005, 1.408, 30.904], [1.997, 2.824, 30.908], [1.993, 4.233, 28.914], [0.005, 5.656, 24.938], [0.005, 7.072, 26.932], [1.998, 8.499, 26.955], [1.993, 9.898, 24.942], [7.992, 5.65, 28.918], [0.005, 7.072, 30.904], [1.994, 8.505, 30.881], [1.994, 9.897, 28.914], [3.995, 11.3, 24.939], [3.991, 1.408, 26.933], [6.021, 2.794, 26.933], [5.998, 4.233, 24.943], [3.968, 11.277, 28.917], [3.991, 1.407, 30.904], [5.994, 2.817, 30.904], [5.998, 4.233, 28.914], [3.991, 5.649, 24.943], [3.991, 7.071, 26.932], [5.994, 8.475, 26.929], [5.999, 9.897, 24.943], [3.996, 5.643, 28.914], [3.991, 7.072, 30.904], [5.998, 8.481, 30.908], [5.998, 9.897, 28.914]]}, "superlattice_after_relaxing": {"cell_A": [[7.992, 0.0, 0.0], [0.0, 11.302, 0.0], [0.0, 0.0, 31.903]], "symbols": ["Ga", "As", "Ga", "As", "Ga", "As", "Ga", "As", "Ga", "As", "Ga", "As", "Ga", "As", "Ga", "As", "Ga", "As", "Ga", "As", "Ga", "As", "Ga", "As", "Ga", "As", "Ga", "As", "Ga", "As", "Ga", "As", "Ga", "As", "Ga", "As", "Ga", "As", "Ga", "As", "Ga", "As", "Ga", "As", "Ga", "As", "Ga", "As", "Ga", "As", "Ga", "As", "Ga", "As", "Ga", "As", "Ga", "As", "Ga", "As", "Ga", "As", "Ga", "As", "Ge", "Si", "Ge", "Ge", "Ge", "Ge", "Ge", "Ge", "Ge", "Ge", "Ge", "Ge", "Ge", "Ge", "Ge", "Si", "Ge", "Ge", "Ge", "Ge", "Ge", "Ge", "Ge", "Ge", "Ge", "Ge", "Ge", "Ge", "Ge", "Ge", "Ge", "Ge", "Ge", "Si", "Ge", "Ge", "Ge", "Ge", "Ge", "Ge", "Ge", "Ge", "Ge", "Ge", "Ge", "Ge", "Ge", "Si", "Ge", "Ge", "Ge", "Ge", "Ge", "Ge", "Ge", "Ge", "Ge", "Ge", "Ge", "Ge", "Ge", "Ge", "Ge", "Ge"], "positions_A": [[0.0, -0.025, 0.972], [-0.001, 1.334, 3.01], [1.998, 2.743, 3.006], [1.999, 4.199, 1.027], [-0.0, -0.069, 5.008], [0.0, 1.345, 7.004], [1.998, 2.757, 6.994], [1.998, 4.169, 4.996], [0.0, -0.067, 9.001], [0.0, 1.343, 11.001], [1.998, 2.755, 10.978], [1.998, 4.171, 8.986], [-0.0, -0.085, 12.992], [-0.001, 1.375, 14.97], [1.997, 2.804, 15.0], [1.999, 4.162, 12.968], [0.002, 5.632, 0.975], [-0.001, 6.982, 3.017], [1.998, 8.391, 2.996], [1.999, 9.847, 1.014], [0.0, 5.581, 5.012], [0.0, 6.997, 7.004], [1.998, 8.41, 6.991], [1.998, 9.82, 4.988], [0.0, 5.584, 8.998], [0.0, 6.996, 10.994], [1.998, 8.408, 10.981], [1.998, 9.823, 8.987], [0.0, 5.569, 12.981], [-0.001, 7.023, 14.958], [1.995, 8.455, 15.018], [1.999, 9.809, 12.978], [3.995, -0.023, 0.981], [3.997, 1.335, 3.017], [5.994, 2.747, 3.0], [5.993, 4.199, 1.015], [3.996, -0.07, 5.011], [3.996, 1.345, 7.005], [5.994, 2.757, 6.993], [5.994, 4.169, 4.994], [3.996, -0.068, 8.998], [3.996, 1.344, 10.994], [5.994, 2.755, 10.979], [5.994, 4.171, 8.986], [3.996, -0.083, 12.983], [3.997, 1.375, 14.957], [5.994, 2.808, 15.005], [5.993, 4.163, 12.969], [3.993, 5.636, 0.97], [3.997, 6.982, 3.015], [5.994, 8.393, 3.006], [5.993, 9.847, 1.026], [3.996, 5.581, 5.012], [3.996, 6.997, 7.004], [5.994, 8.409, 6.993], [5.994, 9.82, 4.995], [3.996, 5.584, 8.999], [3.996, 6.997, 10.995], [5.994, 8.407, 10.978], [5.994, 9.823, 8.986], [3.996, 5.573, 12.986], [3.997, 7.023, 14.97], [5.996, 8.458, 15.008], [5.993, 9.81, 12.97], [0.001, 0.046, 17.037], [0.005, 1.488, 18.967], [1.969, 2.882, 18.968], [1.992, 4.257, 16.947], [0.029, 11.37, 20.921], [0.005, 1.478, 22.934], [1.997, 2.895, 22.951], [1.993, 4.304, 20.956], [0.003, 5.675, 17.007], [0.005, 7.156, 18.959], [1.998, 8.583, 19.007], [1.991, 9.922, 16.962], [7.991, 5.721, 20.943], [0.005, 7.143, 22.932], [1.994, 8.576, 22.927], [1.994, 9.969, 20.964], [3.995, 11.323, 17.002], [3.99, 1.489, 18.958], [6.023, 2.872, 18.977], [5.999, 4.258, 16.958], [3.968, 11.349, 20.943], [3.991, 1.478, 22.933], [5.994, 2.888, 22.948], [5.998, 4.302, 20.958], [3.993, 5.665, 17.016], [3.99, 7.155, 18.961], [5.993, 8.559, 18.969], [6.001, 9.924, 16.948], [3.996, 5.714, 20.94], [3.991, 7.142, 22.933], [5.998, 8.553, 22.951], [5.998, 9.969, 20.958], [0.001, 0.094, 24.957], [0.004, 1.48, 26.92], [1.969, 2.873, 26.937], [1.994, 4.303, 24.947], [0.029, 11.385, 28.876], [0.005, 1.43, 30.924], [1.997, 2.847, 30.885], [1.992, 4.314, 28.924], [0.005, 5.728, 24.929], [0.005, 7.143, 26.924], [1.998, 8.57, 26.964], [1.993, 9.968, 24.949], [7.991, 5.733, 28.915], [0.007, 7.099, 30.936], [1.995, 8.527, 30.842], [1.993, 9.982, 28.917], [3.995, 11.371, 24.93], [3.991, 1.479, 26.924], [6.022, 2.866, 26.94], [5.999, 4.303, 24.947], [3.967, 11.361, 28.913], [3.99, 1.432, 30.937], [5.995, 2.837, 30.874], [5.999, 4.314, 28.922], [3.991, 5.72, 24.932], [3.991, 7.141, 26.922], [5.993, 8.546, 26.938], [5.999, 9.967, 24.948], [3.996, 5.722, 28.906], [3.989, 7.099, 30.925], [5.996, 8.502, 30.876], [5.999, 9.982, 28.922]]}, "run_times": ["r²SCAN+rVV10 relaxation of a strained layer in VASP, 2 runs (4 to 32 atoms): 31 to 1,874 s each on 16 vCPUs (AMD EPYC, Intel Xeon).", "r²SCAN and HSE06 levels of a strained layer in VASP, 2 runs (4 to 32 atoms): 118 to 3,220 s each on 16 vCPUs (AMD EPYC, Intel Xeon).", "r²SCAN levels of a strained layer, without and with spin–orbit coupling, in VASP, 2 runs (4 to 32 atoms): 30 to 1,085 s each on 16 vCPUs (AMD EPYC).", "r²SCAN relaxation of the superlattice in VASP (128 atoms): 2,343 s on 60 vCPUs (AMD EPYC)."]}